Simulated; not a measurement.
{"formula": "BaPdPtIn2", "space_group": "P4/nmm", "property": "relaxed structure and formation energy", "method": {"name": "r²SCAN", "program": "our DFT code", "known_error": "On alloys and other crystals with few anions or none in our tests, it missed measured formation enthalpies by 0.05 eV per atom and volumes by 1.5% on average. Its competing phases and elements may have used any of our builds. Put on one zero, their energies agreed within 0.13 meV per atom in nine of ten, but about one magnetic run in fifty ended in another state."}, "notes": ["A learned potential took the relaxation's first steps, and DFT finished it. No distortion of lower symmetry was looked for, except any that an order of spins or orbitals brings, so the crystal may be unstable against one.", "The values with spin–orbit coupling rest on a further run, with no atom moved. All the others leave it out. In our tests on six compounds, our DFT code and VASP differed by 0.01 eV per atom on average in the coupling's effect on the formation energy.", "The hull is built from a list of measured and predicted phases of these elements, in the same method. Most of those were relaxed by a learned potential and then loosely by DFT, which in a few left the potential's cell as it was.", "In our tests the cohesive energies of 22 transition metals missed by 0.4 eV per atom on average, and a compound carries its elements' errors in proportion.", "The states at the Fermi level are averaged over about 0.1 eV.", "A label such as In1 counts that element's sites, in the structure's order.", "The formation energy is relative to bcc Ba, fcc Pd (ferromagnetic in r²SCAN, unlike the real metal; the moments lower that metal by about 10 meV per Pd atom), fcc Pt and tetragonal In.", "Our list of phases has no other structure of this formula, so none was compared."], "values": {"formation_energy_eV_per_atom": -0.759, "energy_above_hull_meV_per_atom": 0, "cohesive_energy_eV_per_atom": 4.08, "band_gap_eV": 0.0, "states_at_fermi_level_per_eV_per_atom": 0.57, "unenhanced_sommerfeld_coefficient_mJ_per_K2_per_mol_of_atoms": 1.35, "density_g_per_cm3": 9.03, "volume_Å3_per_atom": 24.58, "magnetic_order": "none", "formation_energy_with_spin_orbit_eV_per_atom": -0.744, "band_gap_with_spin_orbit_eV": 0.0, "states_at_fermi_level_with_spin_orbit_per_eV_per_atom": 0.57, "dimensions_of_bonding": 3, "is_polar": false, "nearest_neighbours_Å": {"Pd–In": 2.71, "Pt–In": 2.72, "Ba–Pd": 3.5}, "neighbours": {"Ba": "4 Pd at 3.50 Å, 9 In (4 at 3.64, 4 at 3.66 and 1 at 3.79 Å) and 4 Pt at 3.69 Å", "Pd": "4 In at 2.71 Å, 4 Pd at 3.40 Å and 4 Ba at 3.50 Å", "Pt": "5 In (1 at 2.72 and 4 at 2.76 Å) and 4 Ba at 3.69 Å", "In1": "4 Pt at 2.76 Å, 4 In at 3.40 Å and 4 Ba at 3.66 Å", "In2": "4 Pd at 2.71 Å, 1 Pt at 2.72 Å and 5 Ba (4 at 3.64 and 1 at 3.79 Å)"}, "lowest_mixture_of_other_formulas": [{"formula": "Ba2PdPt3In4", "space_group": "P-4m2", "share_of_atoms": 0.5, "formation_energy_eV_per_atom": -0.783, "structure_is_from": "Alexandria"}, {"formula": "BaPd3In2", "space_group": "P6mm", "share_of_atoms": 0.3, "formation_energy_eV_per_atom": -0.707, "structure_is_from": "our own calculations"}, {"formula": "BaPtIn2", "space_group": "Cmcm", "share_of_atoms": 0.2, "formation_energy_eV_per_atom": -0.779, "structure_is_from": "the Materials Project"}], "energy_above_that_mixture_meV_per_atom": 0}, "structure": {"origin_choice": 2, "cell": {"a": 4.813, "c": 10.614}, "sites": [["Ba", "2c", 0.25, 0.25, 0.2398], ["Pd", "2a", 0.75, 0.25, 0], ["Pt", "2c", 0.25, 0.25, 0.627], ["In", "2b", 0.75, 0.25, 0.5], ["In", "2c", 0.25, 0.25, 0.8828]], "relaxed_in": "r²SCAN", "before_relaxation": {"source": "a calculated one from the Open Quantum Materials Database", "space_group": "P4/nmm", "origin_choice": 2, "cell": {"a": 4.849, "c": 10.729}, "sites": [["Ba", "2c", 0.25, 0.25, 0.2392], ["Pd", "2a", 0.75, 0.25, 0], ["Pt", "2c", 0.25, 0.25, 0.6275], ["In", "2b", 0.75, 0.25, 0.5], ["In", "2c", 0.25, 0.25, 0.8823]]}}, "notes_on_the_results": {"notes": ["The relaxed crystal is itself among the listed phases, one from OQMD.", "No lower state came from starting with parallel or opposed spins."]}, "run_times": {"relaxation_and_ground_state": ["The learned potential PET-MAD, first guess at the structure, which DFT may not use (10 atoms): 12 s on 4 vCPUs (AMD EPYC).", "Our DFT code, r²SCAN single point, 7 runs: from 12 s (10 atoms, 128 k-points, light settings) to 34 s (20 atoms, 64 k-points, spin-polarised, light settings) on 4 vCPUs (AMD EPYC), summing to 2.5 min.", "Our DFT code, r²SCAN single point, 2 runs (20 atoms, 64 k-points, spin-polarised, light settings): 16 to 17 s each on 16 vCPUs (AMD EPYC).", "Our DFT code, r²SCAN relaxation (10 atoms, 192 k-points, 6 steps): 13 s on 16 vCPUs (AMD EPYC).", "Our DFT code, r²SCAN single point with band energies (10 atoms, 192 k-points, bands at 93 k-points): 13 s on 16 vCPUs (AMD EPYC).", "Our DFT code, r²SCAN single point with density of states (10 atoms, 72 k-points, 576-point k-mesh for the density of states): 29 s on 4 vCPUs (AMD EPYC).", "Our DFT code, r²SCAN+SOC single point with density of states (10 atoms, 72 k-points, 576-point k-mesh for the density of states): 26 s on 16 vCPUs (AMD EPYC).", "Together these used 35 vCPU-minutes."]}}